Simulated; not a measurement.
{"series": "F adatoms on faces of Nb", "what_changes": "the face", "about": "These values are gathered from the members' own records, and the series may have further members that aren't given here. A pair of members is compared in the methods that have both. The methods disagree on it if two put it in opposite orders, each by more than any stated margin, and it's otherwise too close to tell if one is within that margin. Signs are counted likewise. A percentage is null where the mean size is within the margin. Agreement between methods doesn't show that they're right.", "quantities": [{"quantity": "barrier for hopping, in the easiest direction, in eV", "methods_and_checks": ["Plane-wave PAW in the DFT code. Sites and paths were searched on a learned potential that was corrected to each member's first method, and were converged in every semilocal one, while any hybrid's values are single points. A barrier for hopping is the highest saddle on the lowest route that was found from the adatom's lowest site to a copy of it, less that site's energy. On flat faces, mostly of metals, r²SCAN+rVV10's barriers have a median error of 26% against 87 measurements, which misses our mark of 20%."], "members": [{"member": "Nb(100)", "r²SCAN+rVV10": 0.269, "PBEsol": 0.239, "RPBE": 0.136}, {"member": "Nb(110)", "r²SCAN+rVV10": 0.233, "PBEsol": 0.214, "RPBE": 0.124}], "agreement": {"margin": 0.02, "all methods": {"on_each_member's_sign": {"agree": 2, "disagree": 0}, "on_each_pair's_order": {"agree": 0, "disagree": 0, "too_close_to_tell": 1}}, "PBEsol against r²SCAN+rVV10": {"on_each_member's_sign": {"agree": 2, "disagree": 0}, "on_each_pair's_order": {"agree": 1, "disagree": 0}, "mean_difference": -0.0245, "mean_absolute_difference_as_percent_of_the_mean_size": 9.8, "mean_absolute_difference_in_changes_between_members_as_percent_of_their_mean_size": 30.6}, "RPBE against r²SCAN+rVV10": {"on_each_member's_sign": {"agree": 2, "disagree": 0}, "on_each_pair's_order": {"agree": 0, "disagree": 0, "too_close_to_tell": 1}, "mean_difference": -0.121, "mean_absolute_difference_as_percent_of_the_mean_size": 48.2, "mean_absolute_difference_in_changes_between_members_as_percent_of_their_mean_size": 66.7}}}, {"quantity": "adsorption energy, in eV", "methods_and_checks": ["Plane-wave PAW in the DFT code. Sites and paths were searched on a learned potential that was corrected to each member's first method, and were converged in every semilocal one, while any hybrid's values are single points. An adsorption energy is from the clean slab and the free atom, and is negative where the atom binds. Against 26 measured adsorption energies of metal atoms, nearly all on metals, r²SCAN+rVV10's median error is 26% (0.53 eV; always guessing the measured median gives 15%), and it binds too strongly in 21. That misses our mark of 10%."], "members": [{"member": "Nb(100)", "r²SCAN+rVV10": -5.983, "PBEsol": -6.165, "RPBE": -5.546}, {"member": "Nb(110)", "r²SCAN+rVV10": -5.905, "PBEsol": -5.984, "RPBE": -5.327}], "agreement": {"margin": 0.02, "all methods": {"on_each_member's_sign": {"agree": 2, "disagree": 0}, "on_each_pair's_order": {"agree": 1, "disagree": 0}}, "PBEsol against r²SCAN+rVV10": {"on_each_member's_sign": {"agree": 2, "disagree": 0}, "on_each_pair's_order": {"agree": 1, "disagree": 0}, "mean_difference": -0.131, "mean_absolute_difference_as_percent_of_the_mean_size": 2.2, "mean_absolute_difference_in_changes_between_members_as_percent_of_their_mean_size": 132.1}, "RPBE against r²SCAN+rVV10": {"on_each_member's_sign": {"agree": 2, "disagree": 0}, "on_each_pair's_order": {"agree": 1, "disagree": 0}, "mean_difference": 0.507, "mean_absolute_difference_as_percent_of_the_mean_size": 8.5, "mean_absolute_difference_in_changes_between_members_as_percent_of_their_mean_size": 180.8}}}]}